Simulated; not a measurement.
{"formula": "Mg2SiSe4", "space_group": "Pnma", "property": "point defect", "of": {"defect": "Al on Si's site"}, "method": {"name": "HSE06 supercell at one k-point, with the atoms held where r²SCAN left them after a search in PBEsol, and corrected for its size", "program": "VASP 6.6.1, with our DFT code for the band gap and the permittivities, and pydefect 0.10.1 for the correction", "known_error": "Only two deep acceptors' levels were checked, which were 0.06 and 0.13 eV deeper than measured; it binds localised holes less deeply than our study in r²SCAN, by up to 2 eV in the widest gaps."}, "notes": ["Charges from +1 to −1 were calculated, in a supercell of 56 atoms whose images lie 10.0 Å apart. There, at one mean-value k-point, away from Γ, VASP relaxed seven defect structures with PBEsol, and then, with r²SCAN, the best at each charge that the defect held. A relaxation stops, often at its first step in the second functional, once it is predicted to gain under 4 meV more in the first or 8 meV in the second, and that gain is counted. One that runs out of steps may have up to 50 meV left. The size correction (after Kumagai and Oba) uses a static permittivity of 9.4 to 10.7 by axis.", "This Al has no valence electron left to give once the defect's charge is −1, so at +1 the further holes are on the host's atoms, some of which may have formed a new bond. Only the nearest neighbours are listed, so longer bonds may be left out.", "The remaining notes are on the crystal's structure and ground state.", "The gap in r²SCAN is typically 20 to 30% too narrow, by our tests."], "caution": "Some of these results are doubtful; see the notes after them.", "structure": {"cell": {"a": 13.405, "b": 7.831, "c": 6.254}, "sites": [["Mg", "4a", 0, 0, 0], ["Mg", "4c", 0.2318, 0.25, 0.4939], ["Si", "4c", 0.4111, 0.25, 0.9045], ["Se", "4c", 0.0677, 0.25, 0.7431], ["Se", "4c", 0.4076, 0.25, 0.2646], ["Se", "8d", 0.1673, 0.5212, 0.2491]], "relaxed_in": "r²SCAN", "starting_structure": "a calculated one from the Materials Project"}, "values": {"host_band_gap_eV": 3.07, "stable_charges": null, "transition_levels": [{"charges": "+1/0", "above_valence_band_eV": null, "below_conduction_band_eV": null}, {"charges": "0/-1", "above_valence_band_eV": null, "below_conduction_band_eV": null}]}, "ground_state": {"method": "r²SCAN", "program": "our DFT code", "energy_above_hull_meV_per_atom": 0, "magnetic_order": "none"}, "notes_on_the_results": {"notes": ["VASP then ran HSE06 on three of the defect's structures and on the perfect cell, with the atoms held. Those are the states that were stable in r²SCAN or might become so, and the hybrid hasn't tested any other charge. The valence-band top is the perfect cell's highest level, moved by r²SCAN's step from its k-point to the true top, and the gap of 3.1 eV is HSE06's by our DFT code.", "As the Fermi level rises through the gap, the defect's charge seems to go from +1 to 0, then −1. (+1/0) isn't settled: at a charge of 0, the study in r²SCAN, with self-interaction taken out, traps its hole, and the hybrid binds it less than that study does, and by under 0.6 eV if at all, on a structure from that study. The charge of +1 may not be stable at all, since the state at a charge of 0 may lie lower. (0/−1) isn't settled: at a charge of 0, the study in r²SCAN, with self-interaction taken out, traps its hole, and the hybrid binds it less than that study does, and by under 0.6 eV if at all, on a structure from that study. Whatever that state's energy, the charges +1 and −1 cross 0.14 eV above the valence-band top and 2.92 eV below the conduction-band bottom, so the acceptor level is at least that deep.", "Counting from the valence-band top, the study from r²SCAN's energies, in the same gap, has (0/−1) at 0.49 eV. That study's energy at a charge of 0 isn't plain r²SCAN's, whose self-interaction tends to spread a carrier. The trapped hole's energy is taken from its orbital, as calculated in the same structure without that carrier.", "At a charge of −1, it has 4 Se at 2.34 to 2.39 Å, where Si had 4 Se at 2.25 to 2.29 Å. At a charge of +1, it has 4 Se at 2.29 to 2.48 Å, where Si had 4 Se at 2.25 to 2.29 Å, and lies 0.6 Å off the site, and 2 Se atoms have moved 0.6 to 0.8 Å off their sites.", "With self-interaction taken out, the study in r²SCAN traps a hole 0.49 eV from the valence-band top, at a charge of 0. Methods can differ by half an eV or more on such a carrier, even on one structure.", "These further numbers aren't settled. A state at a charge of 0 isn't counted, since a carrier is bound less than in r²SCAN with its self-interaction taken out. If it is counted, then by HSE06's own states, at +1, 0 and −1, (+1/0) lies 0.14 eV above the valence-band top, and (0/−1) lies 0.15 eV above the valence-band top.", "No starting structure put a second hole into the first one's distortion, so a state with two may lie lower than any here, which would deepen its level or add one.", "HSE06 often makes so wide a gap too narrow, by a few tenths of an eV or, in the widest, by over 2 eV, so levels may lie further from one edge or both than is given, and one just inside the true gap may be missed."]}, "run_times": {"this_property": ["Our DFT code, r²SCAN single point (28 atoms, 18 k-points): 23 s on 4 vCPUs (AMD EPYC).", "Our DFT code, HSE06 single point (28 atoms, 18 k-points): 1.9 min on 32 vCPUs (AMD EPYC).", "Our DFT code, r²SCAN single point with band energies (28 atoms, 32 k-points, bands at 4 k-points): 14 s on 16 vCPUs (AMD EPYC).", "Our DFT code, r²SCAN DFPT Γ-point phonons, permittivity and Born charges with their ground state (28 atoms, 24 k-points, further k-points of its own for the field's response): 3.7 min on 16 vCPUs (AMD EPYC).", "pydefect, finite-size charge corrections, 15 runs: 2 to 4 s each on 4 vCPUs, summing to 39 s.", "Its runs, timed or not, include those on the perfect crystal, and the semilocal search for the defect's structures."]}}